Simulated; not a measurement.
{"formula": "PuHICl", "space_group": "R3m", "property": "one free layer's structure and bands, and the energy to peel it off the crystal", "method": {"name": "r²SCAN+rVV10, with HSE06 for the gap that is marked so", "program": "dft", "known_error": "Layers with moments or a Hubbard U are all but untested against measurement, and in our tests of r²SCAN+rVV10 on others its exfoliation energies lay within the wide scatter of measurements for three crystals and 35% under the one measurement for a fourth, the gaps of 11 monolayers were on average a fifth narrower than tunnelling spectra give on a substrate (which itself narrows them), and the ionisation energies of three dichalcogenides were within 0.15 eV of the usual values on a substrate, so that with the narrow gaps their affinities came out 0.4 to 0.6 eV too large, while wide-gap BN's ionisation energy was 1.5 eV too small. Those tests were all without HSE06."}, "notes": ["The gap is called direct or indirect in the zone of the layer's magnetic cell.", "X lies along the layer's a, and Y along its b.", "The f electrons may fill other orbitals in each run in HSE06 or with spin–orbit coupling, which isn't checked, so those gaps are less sure.", "The layer is polar, so its ionisation energies and affinities are for its lower face and then its upper one, by the heights in its structure.", "The layer's other figures leave out spin–orbit coupling.", "The free layer keeps the order of spins that it has within the crystal, and no other was tried.", "The crystal's spins or orbitals distort it. The bulk structure given here averages that out, but the layer keeps it, and its strain and contacts are counted from the distorted crystal.", "The shortest contact between the crystal's layers is I–Cl.", "The layer was relaxed with about 14 Å of vacuum between its images, keeping its symmetry, and wasn't tested for distortions or unstable vibrations. Its cell is converged to about 0.3% by its stress, with any steps made between relaxations in fixed cells.", "The space group and the ground state are the bulk crystal's, as are the sizes of the errors in the later notes, though their warnings about the method hold for the layer too.", "The remaining notes are on the crystal's structure and ground state.", "A partly filled 5f shell has several states in r²SCAN, and a calculation can end in one that is up to 0.1 eV per atom above the lowest, with another gap and another ranking of the magnetic orders.", "r²SCAN puts the filled 5f levels of plutonium too high and the empty ones too low, so the real gap may be much wider than r²SCAN's, as it was by 1.5 to 2 eV in our tests of three dioxides.", "With spin–orbit coupling a gap in r²SCAN+rVV10 is usually too narrow, so it needn't be nearer the real one than the gap without.", "r²SCAN+rVV10 can choose the wrong magnetic order, or give one to a crystal that really has none."], "caution": "Some of these results are doubtful; see the notes after them.", "values": {"exfoliation_energy_meV_per_Å2": 13.9, "exfoliation_energy_meV_per_atom": 48, "layer_band_gap_eV": 0.61, "layer_gap_is_direct": true, "layer_valence_top_at": "Y", "layer_conduction_bottom_at": "Y", "layer_band_gap_hse06_eV": 2.99, "layer_band_gap_with_spin_orbit_eV": 0.47, "layer_ionisation_energy_eV": [5.29, 5.16], "layer_electron_affinity_eV": [4.68, 4.55], "layer_step_in_vacuum_level_eV": 0.13, "layer_magnetic_order": "antiferromagnetic", "layer_thickness_between_outermost_nuclei_Å": 3.9, "layer_strain_when_freed_percent": 0.0, "layer_spacing_in_the_crystal_Å": 7.08, "shortest_contact_between_layers_Å": 3.93}, "structure": {"free_layer": {"layer_group_in_its_standard_setting": "pb11", "cell": {"a": 6.904, "b": 7.954, "gamma": 90.0}, "columns": ["element", "x", "y", "height_Å", "moment_within_its_sphere_μB"], "atoms": [["Pu", 0.0827, 0.124, 0.249, -4.33], ["Pu", 0.0827, 0.624, 0.249, 4.33], ["Pu", 0.5827, 0.376, 0.249, -4.33], ["Pu", 0.5827, 0.876, 0.249, 4.33], ["H", 0.2477, 0.3763, 0.175, 0.0], ["H", 0.2477, 0.8763, 0.175, 0.0], ["H", 0.7477, 0.1237, 0.175, 0.0], ["H", 0.7477, 0.6237, 0.175, 0.0], ["I", 0.4173, 0.1277, -1.948, 0.01], ["I", 0.4173, 0.6277, -1.948, -0.01], ["I", 0.9173, 0.3723, -1.948, 0.01], ["I", 0.9173, 0.8723, -1.948, -0.01], ["Cl", 0.4155, 0.1249, 1.948, 0.01], ["Cl", 0.4155, 0.6249, 1.948, -0.01], ["Cl", 0.9155, 0.3751, 1.948, 0.01], ["Cl", 0.9155, 0.8751, 1.948, -0.01]], "relaxed_in": "r²SCAN+rVV10"}, "bulk_crystal": {"cell": {"a": 3.982, "c": 21.243}, "sites": [["Pu", "3a", 0, 0, 0], ["H", "3a", 0, 0, 0.3369], ["I", "3a", 0, 0, 0.77], ["Cl", "3a", 0, 0, 0.5871]], "relaxed_in": "r²SCAN+rVV10", "starting_structure": "a calculated one from the Alexandria database"}}, "ground_state": {"method": "r²SCAN+rVV10", "program": "dft", "energy_above_hull_meV_per_atom": 4, "magnetic_order": "antiferromagnetic"}, "notes_on_the_results": {"notes": ["Where the edges lie is less sure than the gap, since other valleys may come close.", "In HSE06, by the DFT code, at the same positions and without spin–orbit coupling or a dipole correction, the layer's gap is 2.99 eV. The crystal's gap in HSE06 is 2.99 eV.", "In the DFT code's r²SCAN+rVV10, with no dipole correction, the layer's gap is 0.47 eV with spin–orbit coupling and 0.61 eV without. The gaps alone don't show whether it has inverted the bands. The run with the coupling was started with the spins along the layer's normal.", "The cell given is the layer's magnetic one, with 2 times the area of its chemical cell.", "The layer keeps about the crystal's gap, which suggests that its f electrons fill the same orbitals. If they don't, the exfoliation energy may be far off.", "The remaining notes are on the crystal's structure and ground state.", "The ground state's moments on plutonium are the spins alone, without the orbital moments that spin–orbit coupling brings. The real moments on plutonium, and their order, may be quite different, or they may vanish.", "In its magnetic order, a distortion shifts atoms by up to 0.02 Å, which is averaged out in the structure that is given."]}, "run_times": {"this_property": ["r²SCAN+rVV10 single point, 7 runs (16 atoms, spin-polarised): from 2.4 min to 5.8 min (both of those: 120 k-points) on 16 vCPUs (Intel Xeon), summing to 29 min.", "r²SCAN+rVV10 relaxation in a fixed cell, 4 runs (16 atoms, spin-polarised): from 4.5 min (120 k-points, 2 steps) to 9.3 min (20 k-points, cell with vacuum, 3 steps) on 16 vCPUs (Intel Xeon), summing to 29 min.", "r²SCAN+rVV10 single point with band energies, 5 runs (16 atoms, spin-polarised): from 7.0 min (18 k-points, bands at 11 k-points) to 9.5 min (20 k-points, bands at 49 k-points, cell with vacuum) on 16 vCPUs (Intel Xeon), summing to 40 min.", "HSE06 single point with band energies, 2 runs (16 atoms, 8 k-points, bands at 1 k-point, spin-polarised, cell with vacuum): 30 to 31 min each on 32 vCPUs (Intel Xeon).", "HSE06 single point with band energies, 2 runs (16 atoms, 3×3×3 k-mesh, bands at 2 k-points, spin-polarised): 27 to 29 min each on 16 vCPUs (Intel Xeon).", "PBEsol+U single point, 4 runs (16 atoms, spin-polarised): from 15 s (6 k-points) to 6.4 min (4 k-points, cell with vacuum) on 4 vCPUs (Intel Xeon), summing to 10 min.", "PBEsol+U search for the lowest filling of the orbitals, 2 runs (16 atoms, spin-polarised, light settings): 3.9 min (6 k-points) and 14 min (4 k-points, cell with vacuum) on 4 vCPUs (Intel Xeon).", "r²SCAN+rVV10+SOC single point with band energies, 2 runs (16 atoms, 18 k-points): 25 min (bands at 11 k-points) and 3.2 h (with a search for the band edges over many further k-points) on 16 vCPUs.", "Together these used 135 vCPU-hours."]}}